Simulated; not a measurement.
{"formula": "Ni7Si2Sb", "space_group": "I4/mmm", "property": "plasma frequency and Fermi velocity", "method": {"name": "r²SCAN", "program": "The DFT code and BoltzTraP2 26.3.1", "known_error": "In our tests on 28 metals, its plasma frequencies missed the measured ones by 13% in the median and were mostly too high, most of all in the magnets Fe and FeSn, at 1.7 and 2.6 times the measured."}, "notes": ["BoltzTraP2 interpolated the bands from 975 irreducible k-points. The sums over the Fermi surface are at 300 K, without spin–orbit coupling. The plasma frequency is Drude's, unscreened. All electrons are taken to have one mean free path λ, which isn't calculated. Correlations that make electrons heavier are left out."], "structure": {"cell": {"a": 3.697, "c": 17.974}, "sites": [["Ni", "2a", 0, 0, 0], ["Ni", "4d", 0, 0.5, 0.25], ["Ni", "8g", 0, 0.5, 0.1026], ["Si", "4e", 0, 0, 0.1749], ["Sb", "2b", 0, 0, 0.5]], "relaxed_in": "r²SCAN", "starting_structure": "a calculated one from the Alexandria database"}, "values": {"plasma_frequency_eV": 4.18, "rms_fermi_velocity_1e5_m_per_s": 4.2, "resistivity_times_mean_free_path_1e-16_ohm_m2": 12.7, "lowest_plasma_frequency_eV": 4.14, "highest_plasma_frequency_eV": 4.2, "resistivity_times_mean_free_path_along_best_axis_1e-16_ohm_m2": 12.3, "resistivity_times_mean_free_path_along_worst_axis_1e-16_ohm_m2": 13.0}, "ground_state": {"method": "r²SCAN", "program": "dft", "energy_above_hull_meV_per_atom": 102, "magnetic_order": "none"}, "notes_on_the_results": {"notes": ["The plasma frequency is 4.20 eV in the ab plane and 4.14 along c, with a root mean square of 4.18. On their own k-mesh, these sums have 0.47 states per eV and atom at the Fermi level.", "The resistivity times λ is 13.0 × 10⁻¹⁶ Ω m² in the ab plane and 12.3 along c, with a harmonic mean of 12.7."]}, "run_times": {"this_property": ["r²SCAN single point with band energies (10 atoms, 512 k-points, bands at 72 k-points): 14 s on 4 vCPUs (Intel Xeon).", "r²SCAN single point with band energies, 6 runs (10 atoms, 512 k-points): from 11 s (bands at 180 k-points) to 27 s (bands at 975 k-points) on 16 vCPUs, summing to 93 s.", "BoltzTraP2, band interpolation and Boltzmann transport, 4 runs (10 atoms, 10 bands): from 7 s (72 irreducible k-points) to 16 s (975 irreducible k-points) on 4 vCPUs (AMD EPYC), summing to 40 s.", "Together these used 28 vCPU-minutes."]}}